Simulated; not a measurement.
{"fragment": "Al(CH3)", "formula": "AlCH3", "face": "IrAl(110)", "about": "Part of a network of reactions for the thermal atomic layer deposition of IrAl on itself. The slab was cut from the crystal at rev-vdW-DF2's lattice (a = 3.006 Å), and is 6.5 Å thick, with its lowest 50% of atoms held and Al and Ir outermost. In rev-vdW-DF2 it had the lowest surface energy, by only 1 to 3%, of 8 endings of 5 low-index faces that aren't polar, each in its smallest cell, at chemical potentials midway between those of the film's equilibria with its two neighbouring solids. In rev-vdW-DF2's tests of this slab with Cl, CO and an adatom, a finer k-mesh than the energies' moved an energy of adsorption by up to 0.04 eV (2.2%), a wider cell (where the site was the same) by 0.02 eV (1.0%), and more held layers by 0.08 eV (4.1%), where the percentages are of those energies' mean size.", "method": "Plane-wave PAW DFT. rev-vdW-DF2 made the structures and vibrations, from starts that learned potentials proposed, and r²SCAN+rVV10, optB88-vdW and RPBE are single points on those structures. optB88-vdW is close kin to rev-vdW-DF2, so their agreement shows little, and RPBE has no dispersion, so it binds large fragments too weakly. A star marks what is adsorbed. Each fragment is alone in its cell on a clean face, where a film that grows is crowded and rough. Energies are electronic, with no zero-point energy unless they say so. The slab is Al32Ir32, with its lowest 32 atoms held, in a cell of 1.02 nm² by 25 Å, with a dipole correction. Its k-mesh is 2×2 shifted for structures and 3×3 for energies, which are extrapolated from a Gaussian smearing of 0.2 eV. Each energy had a search for lower electronic states. rev-vdW-DF2's also tested for a magnet, and the other methods have spin only where it found one. Free molecules and solids were relaxed in rev-vdW-DF2 too, in cells and meshes of their own, and each method has one cutoff for them and the slab. Atoms count as bonded within 1.22 times the sum of their covalent radii plus 0.1 Å, and hollows of different stacking aren't told apart. Wavenumbers are with the slab held still, so by the reduced mass the stretch of a bond to one of its atoms is too low, by up to about half where that atom is much the lighter.", "search": "The learned potential PET-MAD relaxed 40 starts, which were made by docking it at random sites. It then tried 16 changes to the lowest. Another learned potential relaxed 96 more starts. DFT relaxed 2 of the proposed structures.", "known_errors": ["Against 9 binding energies of H, O and small molecules on Ru, Rh and Ir, derived from measurements, the mean absolute error was 0.33 eV (29% of the mean size) in rev-vdW-DF2, 0.49 (43%) in r²SCAN+rVV10, 0.33 (29%) in optB88-vdW and 0.29 (25%) in RPBE. In rev-vdW-DF2, all of them were too strong. RPBE's error is mostly that of NH₃ and two alkanes, which it binds too weakly or not at all. In rev-vdW-DF2, 7 differences between them of over 0.2 eV (0.61 on average) were 25% off, and 100% had the right sign. So rev-vdW-DF2 missed our pass mark (0.2 eV and 25%, with differences under 50% off and 85% right in sign). Trends between faces are barely tested. No measured case had a halogen, a precursor or a large ligand, or was on Mo or a compound.", "In all 26 whole reactions that were checked against tabulated enthalpies (of metal halides, carbonyls and RuO₄), all four methods put the way from the gaseous precursor to the film too far uphill, by a mean 1.6 to 1.9 eV a molecule (47% to 57% of the mean size). Their spread doesn't show this error, and how it's shared among the steps is unknown.", "A random 75 early fragments were searched again, about three times as hard and from another seed. In rev-vdW-DF2 that found a state over 0.1 eV lower (3% of a mean formation energy) in 6 of them, by at most 0.8 eV. The larger ones among them had had about 50 to 65 starts on PET-MAD, where later ones have 112."], "formation_energy_eV": {"reaction": "Al(solid) + CH4(g) → Al(CH3)* + 0.5 H2(g)", "rev-vdW-DF2": -1.29, "r²SCAN+rVV10": -1.43, "optB88-vdW": -1.36, "RPBE": -1.0, "range": "0.43 eV, 34% of their mean size (0.14 eV without RPBE)", "signs": "agree"}, "in_rev-vdW-DF2": {"bonded": "Al to 2 Al and 2 Ir", "bonds_to_the_slab_Å": {"Al1–Ir(s)": [2.47, 2.47], "Al1–Al(s)": [2.91, 2.91]}, "own_bonds_Å": {"Al1–C2": 1.95, "C2–H3": 1.1, "C2–H4": 1.1, "C2–H5": 1.1}, "bader_charge_e": 1.24, "bader_charges_e": {"Al1": 1.94, "C2": -0.74, "H3": 0.01, "H4": 0.02, "H5": 0.02}, "work_function_eV": {"clean": 5.22, "with_it": 4.87}, "d_band_centre_of_the_bonded_atoms_when_clean_eV": -1.69, "largest_move_of_a_slab_atom_Å": 0.12, "wavenumbers_cm-1": "34 41 78 165 181 257 618 637 656 1169 1392 1393 2931 3008 3021", "poses_and_their_eV_above_it_on_the_structures_mesh": [["Al to 2 Al and 2 Ir", 0.0], ["Al to 2 Al and 2 Ir; C to 1 Ir", 1.43]], "structure_Å": "Al1 0.00 0.00 1.81; C2 0.00 0.02 3.76; H3 -0.49 0.93 4.14; H4 1.03 0.01 4.15; H5 -0.53 -0.86 4.17; Al(s) -1.80 1.27 -0.10; Al(s) 1.79 -1.27 -0.10; Ir(s) 0.86 1.22 -0.15; Ir(s) -0.87 -1.22 -0.15"}, "run_times": ["a search for a fragment's poses with the learned potential PET-MAD (69 atoms): 120 s on 16 vCPUs (AMD EPYC).", "relaxations with a learned potential, and not DFT (69 atoms): 10 s on one shared H100.", "rev-vdW-DF2 relaxation of a slab, 3 runs (64 to 69 atoms): 18 to 79 s each on 16 vCPUs (AMD EPYC).", "rev-vdW-DF2 single point on a slab, with a search for lower electronic states, 3 runs (64 to 69 atoms): 13 to 383 s each on 16 vCPUs (AMD EPYC, Intel Xeon).", "r²SCAN+rVV10 single point on a slab, with a search for lower electronic states, 2 runs (64 to 69 atoms): 79 to 90 s each on 16 vCPUs (AMD EPYC).", "optB88-vdW single point on a slab, with a search for lower electronic states, 2 runs (64 to 69 atoms): 26 to 30 s each on 16 vCPUs (AMD EPYC).", "RPBE single point on a slab, with a search for lower electronic states, 2 runs (64 to 69 atoms): 19 to 32 s each on 16 vCPUs (AMD EPYC).", "rev-vdW-DF2 force constants of an adsorbate by finite differences in the DFT code (69 atoms): 256 s on 16 vCPUs (AMD EPYC)."]}